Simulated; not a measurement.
{"step": "Ru(cod)(CO)2* → Ru(cod)(CO)* + CO*", "abbreviations": {"cod": "1,5-cyclooctadiene, C8H12"}, "face": "Ru(0001)", "about": "Part of a network of reactions for the thermal atomic layer deposition of Ru on itself. The slab was cut from the crystal at rev-vdW-DF2's lattice (a = 2.711, c = 4.276 Å), and is 6.4 Å thick, with its lowest 50% of atoms held. In rev-vdW-DF2's tests of this slab with Cl, CO and an adatom, a finer k-mesh than the energies' moved an energy of adsorption by up to 0.01 eV (0.5%), a wider cell (where the site was the same) by 0.01 eV (0.6%), and more held layers by 0.07 eV (3.3%), where the percentages are of those energies' mean size.", "method": "Plane-wave PAW DFT in our DFT code. rev-vdW-DF2 made the structures and vibrations, from starts that learned potentials proposed, and r²SCAN+rVV10, optB88-vdW and RPBE are single points on those structures. optB88-vdW is close kin to rev-vdW-DF2, so their agreement shows little, and RPBE has no dispersion, so it binds large fragments too weakly. A star marks what is adsorbed. Each fragment is alone in its cell on a clean face, where a film that grows is crowded and rough. Energies are electronic, with no zero-point energy unless they say so. The slab is Ru100, with its lowest 50 atoms held, in a cell of 1.59 nm² by 25 Å, with a dipole correction. Its k-mesh is 2×2 shifted for structures and 3×3 shifted for energies, which are extrapolated from a Gaussian smearing of 0.2 eV. Each energy had a search for lower electronic states. rev-vdW-DF2's also tested for a magnet, and the other methods have spin only where it found one. Wavenumbers are with the slab held still, so by the reduced mass the stretch of a bond to one of its atoms is too low, by up to about half where that atom is much the lighter. Reactants and products are each at their lowest found, and apart, from runs that aren't among those timed here. Atoms count as bonded within 1.22 times the sum of their covalent radii plus 0.1 Å, and hollows of different stacking aren't told apart.", "search": "The learned potential PET-MAD began 18 scans and 40 guesses with the bonds half made, and refined the lowest, which it also tried at 24 other places. Another learned potential climbed from 32 copies of the lowest tops. DFT tried 3 of the lowest paths, and a lower one may exist. Moves between sites and conformers are taken to be faster than the step. One calculator jumped between all these structures, which is the likely cause of any warning on its trajectory's energy.", "known_errors": ["Against 15 barriers of small molecules on Ru, Rh, Ir and NiAl, derived from measurements (three are those of functionals that match molecular beams, one of them RPBE), the mean absolute error was 0.41 eV (46% of the mean size) in rev-vdW-DF2, 0.50 (55%) in r²SCAN+rVV10, 0.35 (39%) in optB88-vdW and 0.16 (18%) in RPBE. On average rev-vdW-DF2 put the 7 from the gas 0.56 eV (77%) too low, the 5 splittings on the surface 0.29 eV (31%) too low and the 3 recombinations 0.28 eV (22%) too high. In rev-vdW-DF2, 29 differences between them of over 0.2 eV (0.87 on average) were 58% off, and 86% had the right sign. So rev-vdW-DF2 missed our pass mark (0.2 eV and 25%, with differences under 50% off and 85% right in sign). RPBE met it. Trends between faces are barely tested. No measured case had a halogen, a precursor or a large ligand, or was on Mo or a silicide.", "In all 26 whole reactions that were checked against tabulated enthalpies (of metal halides, carbonyls and RuO₄), all four methods put the way from the gaseous precursor to the film too far uphill, by a mean 1.6 to 1.9 eV a molecule (47% to 57% of the mean size). Their spread doesn't show this error, and how it's shared among the steps is unknown.", "A random 162 steps were searched again on PET-MAD alone, about three times as hard and from another seed. In rev-vdW-DF2 its top was over 0.1 eV lower (about 14% of a typical barrier) in 24, and that much higher in 11. Only 10 of the lower ones were converged saddles that lead to the products, and those were at most 0.5 eV lower.", "As a test of the program alone, VASP made r²SCAN+rVV10 single points on the same structures for 1099 steps of smaller fragments without spin. Its barriers differed from our DFT code's by a mean 0.004 eV (0.6% of their mean size), and by at most 0.03."], "outcome": "The top is a saddle that was converged on DFT's forces, with a negative curvature along its mode. DFT relaxations from its two sides gave the structures before and after it. Those could stop at 0.05 eV/Å, so either may be a shelf and no true minimum.", "top_above_the_reactants_eV": {"rev-vdW-DF2": 0.49, "r²SCAN+rVV10": 0.54, "optB88-vdW": 0.34, "RPBE": 0.23, "range": "0.31 eV, 78% of their mean size (0.20 eV without RPBE)"}, "reaction_energy_eV": {"rev-vdW-DF2": -0.04, "r²SCAN+rVV10": -0.02, "optB88-vdW": -0.12, "RPBE": -0.46, "range": "0.44 eV, 275% of their mean size (0.10 eV without RPBE)", "signs": "too near zero to tell"}, "rates": {"about": "By transition-state theory, at kT/h over the highest in free energy of the top and the two sides, with no tunnelling, diffusion or count of equivalent paths. Where two fragments meet, a constant is per site, and is to be multiplied by both coverages. The adsorbate's atoms vibrate harmonically on a rigid slab, with imaginary modes and those under 50 cm⁻¹ raised to that, which understates the entropy of what is loosely bound.", "°C": [200, 300, 400], "forward": {"rev-vdW-DF2_zero_point_change_to_the_top_eV": -0.04, "rev-vdW-DF2_prefactor_over_the_top_at_300_°C_per_s": "8.0e+13", "log10_rate_constant_per_s": {"rev-vdW-DF2": [9.0, 9.9, 10.6], "r²SCAN+rVV10": [8.5, 9.5, 10.2], "optB88-vdW": [10.6, 11.3, 11.7], "RPBE": [11.7, 12.2, 12.5], "range": [3.2, 2.7, 2.3], "range_without_RPBE": [2.1, 1.8, 1.5]}}, "backward": {"rev-vdW-DF2_zero_point_change_to_the_top_eV": -0.02, "rev-vdW-DF2_prefactor_over_the_top_at_300_°C_per_s": "2.8e+12", "log10_rate_constant_per_s": {"rev-vdW-DF2": [7.0, 7.9, 8.6], "r²SCAN+rVV10": [6.7, 7.7, 8.4], "optB88-vdW": [7.7, 8.5, 9.1], "RPBE": [5.2, 6.5, 7.4], "range": [2.5, 2.0, 1.7], "range_without_RPBE": [1.0, 0.8, 0.7]}}}, "in_rev-vdW-DF2": {"apart": {"Ru(cod)(CO)2*": "Ru to 3 Ru; C to 3 Ru (×2); O to 1 Ru (×2)", "Ru(cod)(CO)*": "Ru to 3 Ru; C to 3 Ru; O to 1 Ru", "CO*": "C to 1 Ru"}, "along_the_path": {"before": {"eV_against_the_top_on_the_structures_mesh": -0.18, "parting_Ru1–C22_Å": 2.03, "bonded": "Ru to 3 Ru; C to 1 Ru (×2)"}, "top": {"eV_against_the_top_on_the_structures_mesh": 0.0, "parting_Ru1–C22_Å": 2.83, "bonded": "Ru to 3 Ru; C to 1 Ru (×2)"}, "after": {"eV_against_the_top_on_the_structures_mesh": -0.22, "parting_Ru1–C22_Å": 4.22, "bonded": "Ru to 3 Ru; C to 3 Ru; C to 1 Ru"}}, "at_the_top": {"bonds_to_the_slab_Å": {"Ru1–Ru(s)": [2.5, 2.73, 2.9], "C22–Ru(s)": [1.88], "C24–Ru(s)": [2.03]}, "own_bonds_Å": {"Ru1–C2": 2.23, "Ru1–C4": 2.21, "C2–C4": 1.41, "C4–C6": 1.52, "C6–C9": 1.54, "Ru1–C12": 2.27, "C9–C12": 1.51, "Ru1–C14": 2.3, "C12–C14": 1.4, "C14–C16": 1.51, "C2–C19": 1.51, "C16–C19": 1.54, "C22–O23": 1.18, "Ru1–C24": 2.03, "C24–O25": 1.19}, "bader_charge_e": -0.35, "bader_charges_e": {"Ru1": 0.45, "C2": -0.09, "C4": -0.11, "C6": 0.05, "C9": 0.04, "C12": -0.11, "C14": -0.1, "C16": 0.05, "C19": 0.06, "C22": 0.74, "O23": -1.13, "C24": 0.71, "O25": -1.11}, "work_function_eV": {"clean": 5.29, "with_it": 4.64}, "d_band_centre_of_the_bonded_atoms_when_clean_eV": -1.46, "largest_move_of_a_slab_atom_Å": 0.18, "wavenumbers_cm-1": "35i 37 39 41 61 70 93 123 145 169 184 198 241 252 277 298 307 328 354 377 391 406 429 445 452 477 504 654 670 746 761 806 818 821 855 869 923 948 971 979 995 1052 1079 1143 1159 1164 1202 1212 1226 1279 1286 1315 1324 1334 1363 1410 1419 1432 1454 1464 1490 1733 1842 2771 2895 2903 2934 2942 2953 2958 2976 2985 3004 3052 3066", "structure_Å": "Ru1 0.00 0.00 2.21; C2 -1.62 0.93 3.42; H3 -2.04 1.78 2.85; C4 -2.03 -0.35 3.01; H5 -2.73 -0.35 2.16; C6 -2.15 -1.59 3.88; H7 -2.97 -2.21 3.48; H8 -2.45 -1.30 4.90; C9 -0.86 -2.44 3.90; H10 -0.90 -3.17 3.07; H11 -0.80 -3.04 4.83; C12 0.40 -1.63 3.73; H13 1.26 -2.18 3.34; C14 0.65 -0.42 4.38; H15 1.67 -0.04 4.35; C16 -0.25 0.21 5.42; H17 -0.84 -0.56 5.92; H18 0.39 0.68 6.19; C19 -1.16 1.29 4.81; H20 -0.62 2.25 4.77; H21 -2.05 1.46 5.46; C22 2.72 -0.72 1.89; O23 3.32 -0.74 2.90; C24 0.60 1.93 2.12; O25 0.91 2.75 2.93; Ru(s) -0.86 -0.75 -0.01; Ru(s) 1.94 -0.74 0.18; Ru(s) 0.53 1.66 0.10"}}, "notes": ["Whatever has over nine atoms other than H is in a wider cell than the rest. Each energy is taken against its own cell's clean slab."], "run_times": ["a search for a fragment's poses with the learned potential PET-MAD (125 atoms): 1,151 s on 16 vCPUs (Intel Xeon).", "a search for a step's saddles with the learned potential PET-MAD (125 atoms): 1,653 s on 16 vCPUs (AMD EPYC).", "rev-vdW-DF2 search for a saddle and its ends in our DFT code, with the learned potential PET-MAD choosing the steps, 2 runs (125 atoms): 518 to 2,271 s each on 16 vCPUs (AMD EPYC).", "rev-vdW-DF2 relaxation of a slab in our DFT code (100 atoms): 82 s on 16 vCPUs (AMD EPYC).", "rev-vdW-DF2 single point on a slab in our DFT code, with a search for lower electronic states, 3 runs (100 to 125 atoms): 47 to 860 s each on 16 vCPUs (AMD EPYC).", "r²SCAN+rVV10 single point on a slab in our DFT code, with a search for lower electronic states, 2 runs (100 to 125 atoms): 266 to 516 s each on 16 vCPUs (AMD EPYC, Intel Xeon).", "optB88-vdW single point on a slab in our DFT code, with a search for lower electronic states, 2 runs (100 to 125 atoms): 78 to 114 s each on 16 vCPUs (AMD EPYC).", "RPBE single point on a slab in our DFT code, with a search for lower electronic states, 2 runs (100 to 125 atoms): 54 to 185 s each on 16 vCPUs (AMD EPYC, Intel Xeon).", "searches for saddles and their ends with a learned potential, and not DFT (125 atoms): 21 s on one shared H100.", "rev-vdW-DF2 force constants of an adsorbate by finite differences in our DFT code, 5 runs (125 atoms): 940 to 3,665 s each on 16 vCPUs (AMD EPYC, Intel Xeon)."]}